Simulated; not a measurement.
{"material": "Hf0.5Zr0.5O2 with Mg on 3.12% of the cation sites and compensating vacancies on 1.56% of the O sites, as a (001) film at 0% biaxial strain", "series": ["Hf0.5Zr0.5O2 with 1 X on cation sites and 1 anion vacancy, in a cell of 32 formula units, as a (001) film at 0% strain: the element X changes", "Fluorite oxides with 1 Mg on cation sites and 1 anion vacancy, in a cell of 32 formula units, as a (001) film at 0% strain: the host changes", "Hf0.5Zr0.5O2 with n Mg on cation sites and n anion vacancies, in a cell of 32 formula units, as a (001) film at 0% strain: the number n changes", "Hf0.5Zr0.5O2 with 1 Mg on cation sites and 1 anion vacancy, in a cell of 32 formula units, as a (001) film: the strain changes"], "method": "Plane-wave PAW DFT in our DFT code, with static nuclei, in a neutral periodic cell of 32 formula units, Zr16Hf15MgO63. Structures were searched with the learned potential PET-MAD, which also proposed the steps, and relaxed on r²SCAN+rVV10's forces at the k-point (¼, ¼, ¼). Values in r²SCAN, PBEsol and LDA are each relaxed again in that functional, on its own lattice, and HSE06's are single points on the r²SCAN+rVV10 structures. Energies, gaps and charges are taken on four k-points that include Γ, after a search for lower electronic states, which also tries spin in the main method, and in the others if the gap is narrow. A gap is between the last filled and the first empty level there, a defect's included. The smooth cutoff is centred at 570 eV, or 510 eV in HSE06. The film is a bulk cell with no surfaces, whose plane is held at this strain from the same composition's stress-free polar phase (positive is tensile). It can stretch and shear out of that plane. The polar phase's long axis is a, its polar and spacer layers alternate along b, and its polar axis is c. Space groups are those of the pure oxides. The starting state was tested for a plateau by relaxing its atoms further, towards 0.001 eV/Å, and then its cell if they moved, and any fall of over 0.5 meV per formula unit was kept. The reversed states and any minimum on a route weren't tested so. The cations are in one fixed quasi-random arrangement. Coordinations are Hoppe's effective ones, with their weighted bond lengths. The dopants' and vacancies' sites aren't searched again in the reversed state, so it can differ in energy. Uniform reversal is a climbing elastic band on which the rows of anions along c are held in step, as is the ions' net shift along a and b. The atoms are otherwise free. A barrier is its top over the starting state. That top wasn't tested for a second unstable direction, so a lower way may lie beside it. The polarisation is half the charge that a reversal moves along c, by Berry phases. Those phases, and the images' and the reversed state's energies, are at (¼, ¼, ¼). The steepest slope is the field along c at which the band's own path would run downhill throughout. Nothing is relaxed in a field, so it only estimates the intrinsic coercive field. Real films switch by nuclei and moving walls, at lower fields. The free path holds no atoms, and its barrier depends on the cell's size. It was searched with PET-MAD, on which its way between the saddles rests. The other methods have only the saddle that is highest in the main one.", "known_errors": ["The checks against measurements give mean differences, for r²SCAN+rVV10 unless another method is named. Our marks were set beforehand. A value's is in brackets, and changes between compositions or stresses have to be within 50% of their size, with 80% going the right way.", "The polarisation by the tetragonal route, against spontaneous ones inferred from Y-doped HfO2 films: 12% off on 3 values (mark 20%). This met our marks.", "That polarisation, against √3 times the remanent one of (111) HfO2 films with Ce, Y or Zr: 2.1 times as large on 5 values (mark 20%); the changes are 46% off; 2 of 2 go the right way. This missed our marks. A remanent value counts only the part of a film that is polar and switches.", "The steepest slope of a uniform reversal's energy against its polarisation, on the route where it's least, against the coercive fields along c of (111) HfO2 films with Ce, Y or Zr: 7.7 times as large on 5 values (mark 50%). This missed our marks. Films switch by nuclei and moving walls.", "Barriers have no measured values. Other dopants weren't checked, nor the effects of vacancies or strain.", "VASP's r²SCAN+rVV10 differs by 4% on 22 barriers (of 74 meV per formula unit on average).", "In undoped crystals, on 24 barriers (of 106 meV per formula unit on average), the differences from the RPA are 5% for r²SCAN+rVV10, 7% for r²SCAN, 5% for PBEsol, 9% for LDA and 12% for HSE06.", "The free path is searched twice, the second time harder, and the lower sound one is kept. ", "Our DFT code warns that the Berry phases' mesh is coarse, but 2×2×4 k-points changed 15 polarisations by 0.3% at most.", "Another quasi-random arrangement of the dopants changed 48 uniform barriers by 11% on average, and 37 meV per formula unit at most."], "doubts": ["Some of these results are doubtful; see the notes after them."], "starting_state": {"r²SCAN+rVV10": {"a_b_c_A": [5.241, 5.038, 5.075], "angles_deg": [89.8, 90.1, 90.0], "volume_per_cation_site_A3": 33.5, "by_element": {"Mg": {"coordination": 5.5, "bond_A": 2.106, "bader_charge_e": 1.77}, "Hf": {"coordination": 6.7, "bond_A": 2.128, "bader_charge_e": 2.73}, "Zr": {"coordination": 6.7, "bond_A": 2.143, "bader_charge_e": 2.69}, "O": {"coordination": 3.4, "bond_A": 2.134, "bader_charge_e": -1.36}}, "mean_anion_shifts_from_fluorite_A": {"tetragonal_along_a": 0.343, "polar_along_c": 0.272, "antipolar_along_c": 0.271}, "mean_stress_in_the_plane_GPa": 0.0}, "gap_eV": {"r²SCAN+rVV10": 4.1, "HSE06": 5.26}}, "uniform_reversal": {"by the tetragonal structure": {"motion": "The threefold oxygens go back through their fluorite sites, and the same layers end polar.", "barrier_meV_per_formula_unit": {"r²SCAN+rVV10": 51.3, "r²SCAN": 50.3, "PBEsol": 48.9, "LDA": 45.9, "HSE06": 48.6}, "polarisation_uC_per_cm2": {"r²SCAN+rVV10": 49.7, "r²SCAN": 48.0, "PBEsol": 50.3, "LDA": 52.2}, "steepest_slope_as_a_field_there_and_back_MV_per_cm": {"r²SCAN+rVV10": [11.3, 10.6], "r²SCAN": [11.4, 10.5], "PBEsol": [11.0, 10.1], "LDA": [10.8, 9.8]}, "reversed_state's_energy_meV_per_formula_unit": {"r²SCAN+rVV10": 10.5, "r²SCAN": 10.5, "PBEsol": 9.4, "LDA": 9.7}, "r²SCAN+rVV10": {"tetragonal_minimum": "yes", "anions'_mean_travel_against_the_cations_A": 0.538, "effective_charge_of_an_anion_over_that_travel_e": -1.96, "images": {"charge_switched_uC_per_cm2": [0.0, 6.1, 12.5, 19.3, 26.4, 32.3, 44.5, 56.9, 68.6, 77.5, 85.6, 92.7, 99.3], "energy_meV_per_formula_unit": [0.0, 6.1, 20.2, 35.1, 44.0, 45.6, 43.4, 47.1, 51.2, 46.8, 33.3, 17.8, 10.5], "largest_force_left_eV_per_A": 0.03}}, "top": {"r²SCAN+rVV10": {"a_b_c_A": [5.241, 5.038, 5.078], "angles_deg": [90.1, 90.4, 90.0], "volume_per_cation_site_A3": 33.52, "by_element": {"Mg": {"coordination": 5.3, "bond_A": 2.093, "bader_charge_e": 1.77}, "Hf": {"coordination": 6.3, "bond_A": 2.118, "bader_charge_e": 2.73}, "Zr": {"coordination": 6.4, "bond_A": 2.138, "bader_charge_e": 2.69}, "O": {"coordination": 3.2, "bond_A": 2.128, "bader_charge_e": -1.36}}, "mean_anion_shifts_from_fluorite_A": {"tetragonal_along_a": 0.294, "polar_along_c": -0.094, "antipolar_along_c": -0.091}, "mean_stress_in_the_plane_GPa": -0.4}, "gap_eV": {"r²SCAN+rVV10": 4.46, "HSE06": 5.6}}}, "with the layers changing roles": {"motion": "The spacer layers turn polar as the polar ones turn into spacers. Halfway is the Pbcn structure, or the tetragonal one where the antipolar shift vanishes.", "barrier_meV_per_formula_unit": {"r²SCAN+rVV10": 51.2, "r²SCAN": 50.2, "PBEsol": 47.6, "LDA": 52.4, "HSE06": 48.2}, "polarisation_uC_per_cm2": {"r²SCAN+rVV10": 50.5, "r²SCAN": 48.4, "PBEsol": 50.7, "LDA": 52.7}, "reversed_state's_energy_meV_per_formula_unit": {"r²SCAN+rVV10": 17.5, "r²SCAN": 17.1, "PBEsol": 18.0, "LDA": 20.0}, "no_field": "In r²SCAN+rVV10, r²SCAN, PBEsol and LDA the band takes another way, or is too irregular for one.", "antipolar_shift_near_halfway_A": {"r²SCAN+rVV10": 0.01, "r²SCAN": 0.02, "PBEsol": 0.01, "LDA": 0.01}, "r²SCAN+rVV10": {"anions'_mean_travel_against_the_cations_A": 0.547, "effective_charge_of_an_anion_over_that_travel_e": -1.96, "images": {"charge_switched_uC_per_cm2": [0.0, 5.8, 11.8, 18.0, 25.1, 32.6, 41.0, 50.1, 55.2, 54.9, 54.5, 54.6, 54.2, 53.4, 55.9, 59.4, 64.7, 70.0, 73.7, 81.1, 86.1, 91.1, 96.1, 101.1], "energy_meV_per_formula_unit": [0.0, 5.5, 18.3, 33.1, 44.5, 48.9, 47.6, 46.7, 49.5, 51.1, 50.7, 45.8, 36.7, 25.6, 21.0, 33.5, 42.9, 48.4, 50.0, 45.5, 41.4, 32.7, 22.1, 17.5], "largest_force_left_eV_per_A": 0.08}}, "top": {"r²SCAN+rVV10": {"a_b_c_A": [5.241, 5.038, 5.078], "angles_deg": [90.2, 87.2, 90.0], "volume_per_cation_site_A3": 33.48, "by_element": {"Mg": {"coordination": 5.1, "bond_A": 2.086, "bader_charge_e": 1.77}, "Hf": {"coordination": 6.3, "bond_A": 2.12, "bader_charge_e": 2.73}, "Zr": {"coordination": 6.4, "bond_A": 2.139, "bader_charge_e": 2.69}, "O": {"coordination": 3.2, "bond_A": 2.129, "bader_charge_e": -1.36}}, "mean_anion_shifts_from_fluorite_A": {"tetragonal_along_a": 0.287, "polar_along_c": -0.023, "antipolar_along_c": 0.065}, "mean_stress_in_the_plane_GPa": -0.6}, "gap_eV": {"r²SCAN+rVV10": 4.48, "HSE06": 5.61}}}, "across the cation planes": {"motion": "The threefold oxygens go on through a plane of cations, by the Pbcm structure. That moves charge the opposite way to the other two routes.", "barrier_meV_per_formula_unit": {"r²SCAN+rVV10": 145.9, "r²SCAN": 157.2, "PBEsol": 148.3, "LDA": 146.2, "HSE06": 173.3}, "polarisation_uC_per_cm2": {"r²SCAN+rVV10": 66.3, "r²SCAN": 67.5, "PBEsol": 66.0, "LDA": 66.0}, "steepest_slope_as_a_field_there_and_back_MV_per_cm": {"r²SCAN+rVV10": [15.7, 15.7], "r²SCAN": [16.5, 16.5], "PBEsol": [16.2, 16.1], "LDA": [16.5, 16.6]}, "reversed_state's_energy_meV_per_formula_unit": {"r²SCAN+rVV10": 0.6, "r²SCAN": 0.6, "PBEsol": 0.5, "LDA": 0.4}, "r²SCAN+rVV10": {"anions'_mean_travel_against_the_cations_A": 0.703, "effective_charge_of_an_anion_over_that_travel_e": -2.0, "images": {"charge_switched_uC_per_cm2": [0.0, 8.1, 18.2, 31.6, 48.0, 66.4, 84.7, 101.1, 114.5, 124.6, 132.6], "energy_meV_per_formula_unit": [0.0, 8.8, 35.9, 79.7, 125.3, 145.7, 125.7, 80.6, 36.7, 9.4, 0.6], "largest_force_left_eV_per_A": 0.07}}, "top": {"r²SCAN+rVV10": {"a_b_c_A": [5.241, 5.038, 4.971], "volume_per_cation_site_A3": 32.81, "by_element": {"Mg": {"coordination": 5.0, "bond_A": 2.026, "bader_charge_e": 1.76}, "Hf": {"coordination": 6.2, "bond_A": 2.115, "bader_charge_e": 2.72}, "Zr": {"coordination": 6.0, "bond_A": 2.123, "bader_charge_e": 2.67}, "O": {"coordination": 3.1, "bond_A": 2.105, "bader_charge_e": -1.35}}, "mean_anion_shifts_from_fluorite_A": {"tetragonal_along_a": 0.352, "polar_along_c": 0.612, "antipolar_along_c": 0.611}, "mean_stress_in_the_plane_GPa": 0.4}, "gap_eV": {"r²SCAN+rVV10": 3.93, "HSE06": 5.03}}}}, "easiest_uniform_route": {"r²SCAN+rVV10": "with the layers changing roles or by the tetragonal structure (within 2 meV)", "r²SCAN": "with the layers changing roles or by the tetragonal structure (within 2 meV)", "PBEsol": "with the layers changing roles or by the tetragonal structure (within 2 meV)", "LDA": "by the tetragonal structure", "HSE06": "with the layers changing roles or by the tetragonal structure (within 2 meV)"}, "lowest_free_path_found": {"search": "PET-MAD relaxed 14 paths, towards 3 reversed states. The one that was kept, by its r²SCAN+rVV10 top, began as the route across the cation planes, taken by single rows of oxygen. It has 6 high summits in PET-MAD, of which r²SCAN+rVV10 refined 1.", "barrier_meV_per_formula_unit": {"r²SCAN+rVV10": 32.4, "r²SCAN": 32.7, "PBEsol": 29.8, "LDA": 32.5, "HSE06": 34.4}, "PET-MAD": {"deepest_well_on_the_way_under_both_polar_states_meV_per_formula_unit": 45}, "r²SCAN+rVV10": {"barrier_eV_per_cell": 1.04, "barrier_over_the_lowest_uniform_one": 0.63, "rows_of_oxygen_at_the_top": {"under a fifth of the way": 0, "on their way": 3, "over four fifths of the way": 5}}, "top": {"r²SCAN+rVV10": {"a_b_c_A": [5.241, 5.038, 5.084], "angles_deg": [92.8, 89.9, 90.0], "volume_per_cation_site_A3": 33.52, "by_element": {"Mg": {"coordination": 5.9, "bond_A": 2.12, "bader_charge_e": 1.77}, "Hf": {"coordination": 6.6, "bond_A": 2.127, "bader_charge_e": 2.72}, "Zr": {"coordination": 6.6, "bond_A": 2.138, "bader_charge_e": 2.68}, "O": {"coordination": 3.4, "bond_A": 2.13, "bader_charge_e": -1.36}}, "mean_anion_shifts_from_fluorite_A": {"tetragonal_along_a": 0.286, "polar_along_c": 0.861, "antipolar_along_c": 0.858}, "mean_stress_in_the_plane_GPa": 0.3}, "gap_eV": {"r²SCAN+rVV10": 4.45, "HSE06": 5.61}}}, "changes": {"from": "Hf0.5Zr0.5O2 with Mg on 3.12% of the cation sites and compensating vacancies on 1.56% of the O sites, stress-free", "the barrier to uniform reversal by the tetragonal structure, in meV per formula unit": {"r²SCAN+rVV10": 3.0, "r²SCAN": 1.5, "PBEsol": 3.0, "LDA": 3.7, "HSE06": 2.2, "methods_agree_on_the_sign": "too close to tell"}, "the barrier to uniform reversal with the layers changing roles, in meV per formula unit": "Not compared, as the two cases' bands pass by different structures halfway.", "the barrier to uniform reversal across the cation planes, in meV per formula unit": {"r²SCAN+rVV10": 2.3, "r²SCAN": 2.5, "PBEsol": 2.2, "LDA": 2.4, "HSE06": 1.8, "methods_agree_on_the_sign": "too close to tell"}, "the barrier on the lowest free path found, in meV per formula unit": {"r²SCAN+rVV10": -12.5, "r²SCAN": -13.1, "PBEsol": -12.9, "LDA": -5.2, "HSE06": -9.4, "methods_agree_on_the_sign": "yes", "note": "The two paths lead to different reversed states, by different routes, which the methods can rank differently. The two paths differ in kind, as only one has its rows in step at its top."}, "the polarisation that reverses by the tetragonal structure, in μC/cm²": {"r²SCAN+rVV10": 0.1, "r²SCAN": 0.1, "PBEsol": 0.0, "LDA": 0.1, "methods_agree_on_the_sign": "too close to tell"}, "the polarisation that reverses across the cation planes, in μC/cm²": {"r²SCAN+rVV10": 0.0, "r²SCAN": 0.0, "PBEsol": 0.0, "LDA": 0.0, "methods_agree_on_the_sign": "too close to tell"}}, "r²SCAN+rVV10_structure_at_the_top_with_the_layers_changing_roles": {"cell_A": [[10.483, 0.0, 0.0], [0.0, 10.076, 0.0], [0.504, -0.034, 10.144]], "fractional_positions": {"Mg": "0.0195 0.0046 0.0377", "Hf": "0.0077 0.9989 0.5214; 0.9986 0.2410 0.7745; 0.0070 0.4912 0.5195; 0.9921 0.7464 0.2610; 0.2513 0.2549 0.5184; 0.2546 0.7595 0.5188; 0.4945 0.2423 0.2684; 0.4887 0.2458 0.7607; 0.5060 0.4922 0.0233; 0.5033 0.4895 0.5205; 0.4940 0.7396 0.2687; 0.7388 0.0203 0.7592; 0.7531 0.2543 0.0194; 0.7592 0.2626 0.5234; 0.7403 0.7509 0.0282", "Zr": "0.9894 0.2394 0.2623; 0.0035 0.4901 0.0261; 0.0112 0.7351 0.7582; 0.2433 0.0050 0.2642; 0.2383 0.0036 0.7716; 0.2555 0.2545 0.0227; 0.2424 0.5088 0.2656; 0.2472 0.5007 0.7721; 0.2511 0.7616 0.0235; 0.5078 0.9964 0.0193; 0.5019 0.9951 0.5159; 0.4919 0.7444 0.7624; 0.7499 0.0046 0.2613; 0.7456 0.5032 0.2731; 0.7486 0.5152 0.7695; 0.7596 0.7643 0.5260", "O": "0.1496 0.1282 0.1398; 0.0923 0.1284 0.3888; 0.1481 0.1212 0.6348; 0.0919 0.1119 0.8831; 0.1018 0.3762 0.1509; 0.1573 0.3840 0.4029; 0.1005 0.3727 0.6481; 0.1539 0.3655 0.8965; 0.1443 0.6246 0.1346; 0.0889 0.6276 0.3861; 0.1515 0.6245 0.6383; 0.0913 0.6057 0.8821; 0.1075 0.8751 0.1550; 0.1587 0.8850 0.4045; 0.1050 0.8750 0.6433; 0.1376 0.8617 0.8927; 0.4007 0.1288 0.1349; 0.3433 0.1278 0.3862; 0.3960 0.1246 0.6352; 0.3427 0.1328 0.8828; 0.3526 0.3774 0.1486; 0.4051 0.3702 0.4013; 0.3511 0.3702 0.6481; 0.4060 0.3811 0.8952; 0.3963 0.6277 0.1368; 0.3407 0.6291 0.3866; 0.4006 0.6221 0.6367; 0.3398 0.6354 0.8841; 0.3548 0.8778 0.1466; 0.4060 0.8696 0.3988; 0.3518 0.8712 0.6491; 0.4043 0.8800 0.8959; 0.6497 0.1192 0.1333; 0.5916 0.1136 0.3786; 0.6428 0.1350 0.6331; 0.5921 0.1328 0.8853; 0.5998 0.3686 0.1467; 0.6529 0.3695 0.3992; 0.6022 0.3830 0.6530; 0.6609 0.3908 0.9051; 0.6438 0.6166 0.1408; 0.5880 0.6131 0.3850; 0.6511 0.6322 0.6404; 0.5933 0.6339 0.8944; 0.5991 0.8683 0.1442; 0.6588 0.8694 0.3926; 0.6045 0.8835 0.6470; 0.6750 0.8911 0.9014; 0.8957 0.1242 0.1381; 0.8400 0.1305 0.3884; 0.8974 0.1334 0.6352; 0.8417 0.1317 0.8811; 0.8499 0.3720 0.1481; 0.9035 0.3780 0.3973; 0.8514 0.3843 0.6474; 0.9044 0.3798 0.8968; 0.8931 0.6221 0.1395; 0.8378 0.6341 0.3878; 0.9034 0.6289 0.6332; 0.8482 0.6635 0.8804; 0.8541 0.8706 0.1329; 0.9087 0.8781 0.3989; 0.8589 0.8805 0.6660"}}, "notes_on_the_results": {"doubts": ["In PET-MAD the free path passes through a structure 45 meV per formula unit below both polar states. The barrier that is given counts from the start, and the climb out of that structure is larger."]}, "run_times": ["tighter r²SCAN+rVV10 relaxations of the phases in our DFT code, 6 runs (95 atoms): 86 to 187 s each on 8 vCPUs (AMD EPYC, Intel Xeon).", "one route's r²SCAN+rVV10 relaxations and elastic bands in our DFT code, with starts and steps from PET-MAD, 3 runs (95 atoms): 635 to 4,442 s each on 8 vCPUs (AMD EPYC, Intel Xeon).", "a search for paths with PET-MAD, and its r²SCAN+rVV10 saddles in our DFT code, 2 runs (95 atoms): 941 to 2,961 s each on 16 vCPUs (AMD EPYC, Intel Xeon).", "r²SCAN+rVV10 single points in our DFT code, with a search for lower electronic states and Bader charges (95 atoms): 1,885 s on 8 vCPUs (Intel Xeon).", "the phases, bands and saddle relaxed again in r²SCAN, in our DFT code, with steps from PET-MAD (95 atoms): 4,324 s on 8 vCPUs (Intel Xeon).", "tighter r²SCAN relaxations of the phases in our DFT code (95 atoms): 776 s on 8 vCPUs (Intel Xeon).", "r²SCAN single points in our DFT code, with a search for lower electronic states (95 atoms): 826 s on 8 vCPUs (AMD EPYC).", "the phases, bands and saddle relaxed again in PBEsol, in our DFT code, with steps from PET-MAD (95 atoms): 2,693 s on 8 vCPUs (Intel Xeon).", "tighter PBEsol relaxations of the phases in our DFT code (95 atoms): 276 s on 8 vCPUs (AMD EPYC).", "PBEsol single points in our DFT code, with a search for lower electronic states (95 atoms): 257 s on 8 vCPUs (Intel Xeon).", "the phases, bands and saddle relaxed again in LDA, in our DFT code, with steps from PET-MAD (95 atoms): 3,088 s on 8 vCPUs (Intel Xeon).", "tighter LDA relaxations of the phases in our DFT code (95 atoms): 223 s on 8 vCPUs (AMD EPYC).", "LDA single points in our DFT code, with a search for lower electronic states (95 atoms): 214 s on 8 vCPUs (AMD EPYC).", "HSE06 single points in our DFT code, with a search for lower electronic states (95 atoms): 2,662 s on 16 vCPUs (Intel Xeon).", "r²SCAN+rVV10 single points in our DFT code, with a search for lower electronic states and Berry phases (95 atoms): 2,214 s on 8 vCPUs (AMD EPYC).", "r²SCAN single points in our DFT code, with a search for lower electronic states and Berry phases (95 atoms): 3,017 s on 8 vCPUs (Intel Xeon).", "PBEsol single points in our DFT code, with a search for lower electronic states and Berry phases (95 atoms): 1,037 s on 8 vCPUs (Intel Xeon).", "LDA single points in our DFT code, with a search for lower electronic states and Berry phases (95 atoms): 565 s on 8 vCPUs (AMD EPYC 9755)."]}